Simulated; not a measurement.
{"formula": "LiCaMnF6", "space_group": "C2/c", "property": "band gap", "method": {"name": "HSE06, without phonons or spin–orbit coupling", "program": "dft", "known_error": "In our tests on 44 magnetic insulators of 3d metals, HSE06 missed the measured gap, mostly an edge of absorption, by 0.7 eV on average, and was usually too wide."}, "notes": ["The least direct gap is taken within one spin.", "Excitations within a partly filled d shell can absorb light far below this gap.", "Coordinates of k are in the reciprocal axes of the conventional cell.", "The remaining notes are on the crystal's structure and ground state.", "r²SCAN+U can choose the wrong magnetic order, or give one to a crystal that really has none.", "With a U, an order of the d orbitals can distort a crystal far more than it really does."], "caution": "The crystal's structure or ground state is in some doubt; see the notes after the results.", "values": {"band_gap_eV": 3.43, "gap_type": "indirect", "valence_top_at": "Γ", "conduction_bottom_at": "zone-boundary point k = (0.5, 0.5, 0)", "least_direct_gap_eV": 3.47, "least_direct_gap_at": "Γ", "sizes_of_the_largest_moments_within_atomic_spheres_μB": {"Mn": 3.27}}, "structure": {"cell": {"a": 4.999, "b": 9.074, "c": 9.804, "beta": 91.43}, "sites": [["Li", "4e", 0, 0.3482, 0.25], ["Ca", "4a", 0, 0, 0], ["Mn", "4e", 0, 0.6714, 0.25], ["F", "8f", 0.1486, 0.4926, 0.6396], ["F", "8f", 0.1745, 0.1765, 0.6377], ["F", "8f", 0.1961, 0.177, 0.1416]], "relaxed_in": "r²SCAN+U (U = 1.7 eV on Mn)", "starting_structure": "a calculated one from the Open Quantum Materials Database"}, "ground_state": {"method": "r²SCAN+U", "program": "dft", "energy_above_hull_meV_per_atom": 23, "band_gap_eV": 1.67, "magnetic_order": "ferromagnetic", "kind_of_order_is_decided_in_this_method": false}, "notes_on_the_results": {"notes": ["Both edges belong to the majority spin.", "The remaining notes are on the crystal's structure and ground state.", "The crystal's relaxation began in space group P-31c with 18 atoms in the primitive cell, and didn't keep that symmetry.", "The magnetic order is undecided, since the lowest states are too close to rank with confidence.", "The gap depends on the order: in r²SCAN+U and on the same k-points, another state, with opposed spins and no net moment, has a gap that is 0.09 eV wider."]}, "run_times": {"this_property": ["HSE06 single point with band energies (18 atoms, 45 k-points, bands at 6 k-points, spin-polarised): 40 s on 16 vCPUs (Intel Xeon)."]}}